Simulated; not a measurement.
{"formula": "TeF4", "space_group": "P2_12_12_1", "property": "relaxed structure and formation energy", "method": {"name": "r²SCAN+rVV10", "program": "our DFT code", "known_error": "On crystals of molecules or chains in our tests, it missed measured formation enthalpies by 0.07 eV per atom and volumes by 3% on average; but in 131 F-rich crystals, r²SCAN+rVV10, mostly without a U, made every volume smaller than the measured one, by 6% on average. Its competing phases and elements may have used any of our builds. Put on one zero, their energies agreed within 0.13 meV per atom in nine of ten, but about one magnetic run in fifty ended in another state."}, "notes": ["The values with spin–orbit coupling rest on a further run, with no atom moved. All the others leave it out. In our tests on six compounds, our DFT code and VASP differed by 0.01 eV per atom on average in the coupling's effect on the formation energy.", "The hull is built from a list of measured and predicted phases of these elements, in the same method. Most of those were relaxed by a learned potential and then loosely by DFT, which in a few left the potential's cell as it was.", "A label such as Te1 counts that element's sites, in the structure's order.", "A crystal with this formula and space group has been made, but this one began from another, predicted structure, and needn't have the same arrangement of atoms.", "The formation energy is relative to trigonal Te and F₂ molecules.", "The gap of a halide in r²SCAN+rVV10 is typically 25 to 35% too narrow, by our tests.", "With spin–orbit coupling a gap in r²SCAN+rVV10 is usually too narrow, so it needn't be nearer the real one than the gap without."], "caution": "Some of these results are doubtful; see the notes after them.", "values": {"formation_energy_eV_per_atom": -2.247, "energy_above_hull_meV_per_atom": 24, "cohesive_energy_eV_per_atom": 3.46, "band_gap_eV": 5.29, "gap_is_direct": false, "least_direct_gap_eV": 5.38, "density_g_per_cm3": 4.46, "volume_Å3_per_atom": 15.17, "magnetic_order": "none", "formation_energy_with_spin_orbit_eV_per_atom": -2.233, "band_gap_with_spin_orbit_eV": 5.17, "least_direct_gap_with_spin_orbit_eV": 5.22, "dimensions_of_bonding": 1, "is_polar": false, "nearest_neighbours_Å": {"Te–F": 1.85}, "neighbours": {"Te1": "5 F at 1.85 to 2.22 Å", "Te2": "5 F (3 at 1.85 to 1.88 and 2 at 2.27 to 2.28 Å) [TeF₃ trigonal pyramid]", "F1 and F3": "2 Te at 2.13 to 2.28 Å (126 to 139° apart)", "F2, F4, F5, F6, F7 and F8": "1 Te at 1.85 to 1.92 Å"}, "lowest_mixture_of_other_formulas": [{"formula": "TeF6", "space_group": "Pnma", "share_of_atoms": 0.933, "formation_energy_eV_per_atom": -2.224, "structure_is_from": "the Materials Project"}, {"formula": "Te", "share_of_atoms": 0.067}], "energy_above_that_mixture_meV_per_atom": -172}, "measured": ["Measured on TeF4 (orthorhombic, P212121): density 4.21 g/cm³ (single crystal, from lattice constants, X-ray diffraction).", "Measured on TeF4 (orthorhombic, P212121): density 4.22 g/cm³ (single crystal, pycnometry)."], "structure": {"cell": {"a": 6.781, "b": 6.982, "c": 12.816}, "sites": [["Te", "4a", 0.1573, 0.0191, 0.468], ["Te", "4a", 0.1686, 0.5226, 0.294], ["F", "4a", 0.0824, 0.1273, 0.3097], ["F", "4a", 0.0692, 0.5312, 0.8324], ["F", "4a", 0.1855, 0.7215, 0.4339], ["F", "4a", 0.1047, 0.9836, 0.8979], ["F", "4a", 0.2145, 0.2858, 0.4909], ["F", "4a", 0.241, 0.2495, 0.7374], ["F", "4a", 0.192, 0.0337, 0.0885], ["F", "4a", 0.2228, 0.4018, 0.1658]], "relaxed_in": "r²SCAN+rVV10", "before_relaxation": {"source": "a guess, made by putting other elements into another crystal's structure, and relaxing or resizing it with learned potentials", "space_group": "P2_12_12_1", "cell": {"a": 7.27, "b": 7.299, "c": 13.597}, "sites": [["Te", "4a", 0.1196, 0.0419, 0.4591], ["Te", "4a", 0.1638, 0.5467, 0.3008], ["F", "4a", 0.0352, 0.1494, 0.306], ["F", "4a", 0.1042, 0.5087, 0.8599], ["F", "4a", 0.1332, 0.7601, 0.422], ["F", "4a", 0.1643, 0.9566, 0.8858], ["F", "4a", 0.1703, 0.2966, 0.4843], ["F", "4a", 0.2166, 0.2505, 0.7484], ["F", "4a", 0.2306, 0.0139, 0.0686], ["F", "4a", 0.2371, 0.4125, 0.1886]]}}, "notes_on_the_results": {"notes": ["DFT reaches this structure both by itself and after a learned potential has taken the relaxation's first steps. No distortion of lower symmetry was looked for, except any that an order of spins or orbitals brings, so the crystal may be unstable against one.", "The crystal's relaxation moved far from the starting structure.", "Through its 5 F, each Te shares corners with 2 Te (Te–F–Te 126 to 139°).", "The strongest bonds, judged by their lengths, form chains, and the shortest contact between those is F–F at 2.75 Å.", "The crystal lies 24 meV per atom above another structure of this formula, a measured one (COD 1533107) in space group P2_12_12_1 too but with its atoms arranged differently. That structure has a formation energy of −2.272 eV per atom and 14.2 Å³ per atom, and is listed with 20 atoms in its primitive cell. On its own mesh of k-points, that structure's gap is 5.0 eV in r²SCAN+rVV10.", "No moments survive from a start with parallel spins.", "The band gap is indirect, from a point near k = (0, 0.31, 0) to the zone-boundary point k = (0.5, 0.5, 0). The least direct gap lies at a point near k = (0.33, 0.27, 0). Here k is in the reciprocal axes of the conventional cell.", "Its band edges weren't searched for again with spin–orbit coupling, so its gap with that may be too wide."]}, "run_times": {"relaxation_and_ground_state": ["The learned potential PET-MAD, first guess at the structure, which DFT may not use (40 atoms): 18 s on 4 vCPUs (AMD EPYC).", "Our DFT code, r²SCAN+rVV10 single point, 2 runs (40 atoms, 18 k-points, spin-polarised): 10 to 12 s each on 16 vCPUs (AMD EPYC).", "Our DFT code, r²SCAN+rVV10 single point (40 atoms, 18 k-points): 45 s on 4 vCPUs (Intel Xeon).", "Our DFT code, r²SCAN+rVV10 relaxation, 4 runs (40 atoms): from 12 s (8 k-points, 9 steps) to 23 s (18 k-points, 11 steps) on 16 vCPUs (AMD EPYC), summing to 63 s.", "Our DFT code, r²SCAN+rVV10 single point with band energies, 3 runs (40 atoms, 18 k-points): from 22 s (bands at 8 k-points) to 60 s (bands at 55 k-points) on 16 vCPUs (Intel Xeon), summing to 1.9 min.", "Our DFT code, r²SCAN+rVV10+SOC single point with band energies (40 atoms, 18 k-points, bands at 15 k-points): 87 s on 16 vCPUs (Intel Xeon).", "Together these used 81 vCPU-minutes."]}}